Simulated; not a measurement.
{"formula": "KInS2", "space_group": "C2/c", "property": "the band gap in the modified Becke–Johnson potential, a semilocal stand-in for a hybrid", "method": {"name": "the mBJ potential, starting from the crystal as relaxed in r²SCAN+rVV10", "program": "VASP 6.6.1", "run_in": "mBJ", "in_general": "Tran and Blaha's potential (2009) is made for gaps. It is self-consistent on the ground state's structure and magnetic order, without spin–orbit coupling. In our tests against measured gaps, it erred by 0.2 eV without bias for 29 common s–p semiconductors, where r²SCAN was 0.55 too low. mBJ averaged 0.7 too low for wide-gap insulators, 0.4 for empty d shells and 1.3 for copper(I). Open d shells can be far off. VASP gives the potential and its levels, and our own scripts find the band edges.", "caveats": ["The authors of mBJ fitted its two parameters to the measured band gaps of 23 solids, and this crystal may have been among them."]}, "structure": {"cell": {"a": 10.991, "b": 10.99, "c": 14.999, "beta": 101.72}, "sites": [["K", "8f", 0.0412, 0.1966, 0.3819], ["K", "8f", 0.2089, 0.4506, 0.1195], ["In", "8f", 0.0992, 0.1827, 0.6549], ["In", "8f", 0.1497, 0.4309, 0.8479], ["S", "4e", 0, 0.4336, 0.25], ["S", "4e", 0, 0.9536, 0.25], ["S", "8f", 0.0443, 0.3146, 0.9494], ["S", "8f", 0.2008, 0.0627, 0.5522], ["S", "8f", 0.2387, 0.1959, 0.2447]], "relaxed_in": "r²SCAN+rVV10", "starting_structure": "a measured one from the Crystallography Open Database"}, "values": {"band_gap_in_mBJ_in_eV": 3.49, "excess_of_the_least_direct_gap_over_the_band_gap_in_mBJ_in_eV": 0}, "notes_on_the_results": {"notes": ["Band gap in mBJ, by VASP, on the structure that r²SCAN+rVV10 gave: 3.49 eV, direct, at Γ.", "The potential's strength c, which follows from the cell's mean of |∇ρ|/ρ, is 1.30. Becke and Johnson's own potential has c = 1.", "Band gap in r²SCAN+rVV10 itself, by our DFT code in the ground state: 2.66 eV, direct, at Γ."]}, "run_times": {"this_calculation": ["VASP, mBJ ground state and band-edge search (32 atoms, 16 k-points): 58 min on 16 vCPUs (AMD EPYC)."]}}